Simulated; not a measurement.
{"formula": "AgAuAl", "space_group": "Cmcm", "property": "orbital make-up of the electronic states", "method": {"name": "r²SCAN, with Löwdin's projections of the states", "program": "our DFT code", "known_error": "In our tests on 61 crystals, our DFT code and VASP agreed within 0.05 eV on a centre and 1 point on a share nine times in ten, but another choice of orbitals often changes a share by 10 to 60% of itself, and typically moves a centre by 0.1 eV, or by 0.3 for an early metal's d and 0.7 for a metal's p."}, "notes": ["Our DFT code projects the states on free atoms' orbitals, made orthogonal by Löwdin's method, and our own script averages over energy, so counts and shares are approximate.", "A shell's centre is the mean energy of the middle 80% of its filled states, over all its element's atoms, and its marks are the means around their 10% and 90% points. Its count includes its share of the bonds, so a formally empty shell has one too.", "Energies are from the Fermi level, and states are counted down to −12 eV, or −17 for Al 3p. A shell may have gaps between its marks, so its centre is a mean and needn't be a level. Weight in a distant band can pull a mark far out, and the centre too.", "Densities of states are of both spins, and are converged to about 5%, except beside narrow peaks and in dips. Those at the Fermi level are averaged over about 0.1 eV, so beside a steep edge they take in its tail.", "These states are calculated without spin–orbit coupling, which would split Au 5d."], "caution": "Some of these results are doubtful; see the notes after them.", "structure": {"cell": {"a": 4.199, "b": 11.105, "c": 4.283}, "sites": [["Ag", "4c", 0, 0.081, 0.25], ["Au", "4c", 0, 0.3878, 0.25], ["Al", "4c", 0, 0.7494, 0.25]], "relaxed_in": "r²SCAN", "starting_structure": "a calculated one from the Alexandria database"}, "values": {"filled_shells": {"Ag 4d": {"electrons_per_atom": 9.8, "centre_eV": -5.3, "lower_mark_eV": -6.8, "upper_mark_eV": -3.9}, "Au 5d": {"electrons_per_atom": 9.6, "centre_eV": -5.6, "lower_mark_eV": -7.0, "upper_mark_eV": -4.0}, "Al 3p": {"electrons_per_atom": 2.5, "centre_eV": -4.59, "lower_mark_eV": -8.5, "upper_mark_eV": -0.8}}, "states_at_the_fermi_level_per_eV_per_atom": 0.23, "mean_states_per_eV_per_atom_in_ranges_from_the_fermi_level": {"−1.5 to 0 eV": 0.27, "−0.3 to 0 eV": 0.25, "0 to 0.3 eV": 0.22, "0 to 1.5 eV": 0.25}, "shares_at_the_fermi_level_percent": {"Al 3p": 41, "Au 5d": 11, "Ag 4d": 6, "the rest": 43}, "states_at_the_fermi_level_per_eV_per_atom_of_its_element": {"Ag 4d": 0.043, "Au 5d": 0.072, "Al 3p": 0.28}}, "ground_state": {"method": "r²SCAN", "program": "our DFT code", "energy_above_hull_meV_per_atom": 57, "magnetic_order": "none"}, "notes_on_the_results": {"notes": ["Within 1.5 eV of the Fermi level the density of states, per eV and atom and averaged over about 0.1 eV, is highest (0.30) at the upper end of that range. Within 1.5 eV of the Fermi level it is lowest (0.20) at +0.45 eV.", "The rest of the states lies in shells that aren't named, such as most elements' outer s, or in no orbital, as between the atoms. At the Fermi level it is so large that the named shells are a poor description. Most metals' empty p shells aren't projected on, so their neighbours' counts and shares take in part of that weight."]}, "run_times": {"this_property": ["Our DFT code, r²SCAN single point with density of states (6 atoms, 648 k-points, 4,335-point k-mesh for the density of states): 19 s on 16 vCPUs (AMD EPYC)."]}}